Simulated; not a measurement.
{"formula": "BaRh(BO3)2", "space_group": "R-3", "property": "a calculation that gave no result", "of": {"calculation": "the phonons' Boltzmann equation", "settings": {"functional": "r2SCAN", "temperature": 300, "grain": 100}}, "method": {"name": "the phonons' Boltzmann equation, for the crystal as relaxed in r²SCAN", "program": "dft"}, "notes": ["The remaining notes are on the crystal's structure and ground state.", "r²SCAN can choose the wrong magnetic order, or give one to a crystal that really has none."], "caution": "Some of these results are doubtful; see the notes after them.", "structure": {"cell": {"a": 4.943, "c": 17.58}, "sites": [["Ba", "3a", 0, 0, 0], ["Rh", "3b", 0, 0, 0.5], ["B", "6c", 0, 0, 0.2264], ["O", "18f", 0.0306, 0.4253, 0.899]], "relaxed_in": "r²SCAN", "starting_structure": "a calculated one from the Alexandria database"}, "ground_state": {"method": "r²SCAN", "program": "dft", "energy_above_hull_meV_per_atom": 94, "magnetic_order": "antiferromagnetic"}, "notes_on_the_results": {"notes": ["Those differ slightly, which adds to the error of any difference between the runs, and can by itself fail a check.", "The conductivity isn't settled, since in 10 of the 35 pairs of displaced supercells the electrons settled with other magnetic moments than the crystal's at rest.", "The remaining notes are on the crystal's structure and ground state.", "A distortion to a lower symmetry strains the crystal by up to 2.3% and shifts atoms by up to 0.07 Å, which is averaged out in the structure that is given.", "Without a U, the gap in r²SCAN of a compound with moments on an open d shell can be several times too narrow.", "The ground state leaves out spin–orbit coupling, which is strong on Rh, and can change or remove the moments, and with them the order and any gap."]}, "run_times": {"this_calculation": ["Drawing of randomly displaced supercells: 2 s on 4 vCPUs (AMD EPYC).", "r²SCAN single point, 66 runs (spin-polarised): from 44 s (60 atoms, 18 k-points) to 11 min (100 atoms, 36 k-points) on 16 vCPUs (Intel Xeon), summing to 3.7 h.", "r²SCAN single point, 7 runs (spin-polarised): from 5.8 min (60 atoms, 30 k-points) to 39 min (100 atoms, 12 k-points) on 16 vCPUs (Intel Xeon), summing to 1.9 h.", "r²SCAN single point (100 atoms, 18 k-points, spin-polarised): 74 min on 32 vCPUs (Intel Xeon).", "r²SCAN single point, with its SCF unconverged (100 atoms, 18 k-points, spin-polarised): 30 min on 16 vCPUs (Intel Xeon).", "Together these used 137 vCPU-hours."]}}